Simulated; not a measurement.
{"formula": "BaIr(PO4)2", "space_group": "C2/m", "property": "altermagnetism and spin splitting", "method": {"name": "r²SCAN", "program": "dft", "known_error": "Its classing of a given order agreed with a second analysis for all 137 antiferromagnets in our tests, so it is as sure as the calculated order and structure."}, "notes": ["These values belong to the calculated collinear order, which may well not be the real one, and another order would have others.", "In the calculated order, spins are opposed in half of the Ir–Ir pairs at 4.79 Å and in all at 5.22 Å. The real crystal's pattern can be another.", "The values leave out spin–orbit coupling.", "The remaining notes are on the crystal's structure and ground state.", "The magnetic orders were compared without spin–orbit coupling, which is strong on Ir, and can change which is lowest.", "r²SCAN can choose the wrong magnetic order, or give one to a crystal that really has none."], "caution": "The crystal's structure or ground state is in some doubt; see the notes after the results.", "values": {"is_altermagnet": false, "largest_spin_moment_within_a_sphere_μB": 0.42}, "structure": {"cell": {"a": 8.044, "b": 5.218, "c": 7.84, "beta": 95.53}, "sites": [["Ba", "2a", 0, 0, 0], ["Ir", "2c", 0, 0, 0.5], ["P", "4i", 0.3734, 0, 0.7016], ["O", "4i", 0.2428, 0, 0.5449], ["O", "4i", 0.3134, 0, 0.8785], ["O", "8j", 0.0158, 0.2572, 0.3115]], "relaxed_in": "r²SCAN", "starting_structure": "a calculated one, made by putting other elements into a structure from the Materials Project or the Crystallography Open Database and relaxing it with the learned potential PET-OMat"}, "ground_state": {"method": "r²SCAN", "program": "dft", "energy_above_hull_meV_per_atom": 32, "magnetic_order": "antiferromagnetic", "kind_of_order_is_decided_in_this_method": false}, "notes_on_the_results": {"notes": ["It isn't an altermagnet, since a translation takes one spin's atoms to the other's, which makes the two spins' bands the same at every k-point. None of the orders that were searched is one.", "The remaining notes are on the crystal's structure and ground state.", "In its magnetic order, a distortion strains the crystal by up to 0.4% and shifts atoms by up to 0.03 Å, which is averaged out in the structure that is given.", "Without a U, the gap in r²SCAN of a compound with moments on an open d shell can be several times too narrow."]}}